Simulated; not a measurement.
{"formula": "Er6Zn23", "space_group": "Fm-3m", "property": "relaxed structure and formation energy", "method": {"name": "r²SCAN", "program": "our DFT code", "known_error": "On compounds of trivalent lanthanides with 4f in the core in our tests, it missed measured volumes by 1.5% and five formation enthalpies by 0.1 eV per atom on average. Its competing phases and elements may have used any of our builds. Put on one zero, their energies agreed within 0.13 meV per atom in nine of ten, but about one magnetic run in fifty ended in another state."}, "notes": ["The hull is built from a list of measured and predicted phases of these elements, in the same method. Most of those were relaxed by a learned potential and then loosely by DFT, which in a few left the potential's cell as it was.", "The states at the Fermi level are averaged over about 0.1 eV.", "A label such as Zn1 counts that element's sites, in the structure's order.", "The formation energy is relative to hcp Er (taken without spin, though weak 5d moments would lower that metal by about 20 meV per atom in r²SCAN with 4f frozen) and hcp Zn.", "Our list of phases has no other structure of this formula, so none was compared.", "Er is calculated as trivalent, with its 4f electrons held in the core, so their moment and levels are left out. Its PAW file is pslibrary's, regenerated with an added f projector that was set by agreement with VASP.", "Holding 4f in the core leaves false steps in formation energy from one lanthanide to the next. The energy above the hull mostly cancels these steps. A frozen 4f shell overstates the lanthanides' contraction."], "structure": {"cell": {"a": 12.467}, "sites": [["Er", "24e", 0.2938, 0, 0], ["Zn", "4a", 0, 0, 0], ["Zn", "24d", 0, 0.25, 0.25], ["Zn", "32f", 0.1231, 0.1231, 0.1231], ["Zn", "32f", 0.3285, 0.3285, 0.3285]], "relaxed_in": "r²SCAN", "before_relaxation": {"source": "a measured one from the Crystallography Open Database", "space_group": "Fm-3m", "cell": {"a": 12.63}, "sites": [["Er", "24e", 0.297, 0, 0], ["Zn", "4a", 0, 0, 0], ["Zn", "24d", 0, 0.25, 0.25], ["Zn", "32f", 0.122, 0.122, 0.122], ["Zn", "32f", 0.322, 0.322, 0.322]]}}, "values": {"formation_energy_eV_per_atom": -0.355, "energy_above_hull_meV_per_atom": 15, "band_gap_eV": 0.0, "states_at_fermi_level_per_eV_per_atom": 0.3, "unenhanced_sommerfeld_coefficient_mJ_per_K2_per_mol_of_atoms": 0.7, "density_g_per_cm3": 8.59, "volume_Å3_per_atom": 16.7, "magnetic_order_without_4f_moments": "none", "dimensions_of_bonding": 3, "is_polar": false, "nearest_neighbours_Å": {"Zn–Zn": 2.55, "Er–Zn": 3.04}, "neighbours": {"Er": "12 Zn (4 at 3.04, 4 at 3.05 and 4 at 3.16 Å) and 4 Er at 3.64 Å", "Zn1": "8 Zn at 2.66 Å [cube]", "Zn2": "8 Zn (4 at 2.55 and 4 at 2.71 Å) and 4 Er at 3.16 Å [icosahedron]", "Zn3": "10 Zn (7 at 2.66 to 2.71 and 3 at 3.07 Å) and 3 Er at 3.04 Å", "Zn4": "9 Zn (3 at 2.55, 3 at 2.70 and 3 at 2.77 Å) and 3 Er at 3.05 Å [icosahedron]"}, "lowest_mixture_of_other_formulas": [{"formula": "Er3Zn11", "space_group": "Immm", "share_of_atoms": 0.932, "formation_energy_eV_per_atom": -0.377, "structure_is_by_analogy": true}, {"formula": "Er2Zn17", "space_group": "R-3m", "share_of_atoms": 0.068, "formation_energy_eV_per_atom": -0.272, "structure_is_from": "the Materials Project"}], "energy_above_that_mixture_meV_per_atom": 15}, "measured": ["Measured at an unlisted temperature: a = 12.630 Å (Izvestiya Akademii Nauk SSSR, Neorganicheskie Materialy 1, 1547, 1965; COD 1524776). The relaxed volume is 3.8% smaller. In the measured cell, the relaxed fractional coordinates put every atom within 0.15 Å of its measured place. One Zn atom's 3 nearest Er in the measured crystal lie at a mean of 3.19 Å, and in the relaxed one the same atoms lie at a mean of 3.05 Å. Either the calculation or the measurement may be at fault, since published coordinates are often much less sure than the cell.", "Measured: volume 17.37 Å³/atom (diffraction)."], "notes_on_the_results": {"notes": ["DFT reaches this structure both by itself and after a learned potential has taken the relaxation's first steps. No distortion of lower symmetry was looked for, except any that an order of spins or orbitals brings, so the crystal may be unstable against one.", "The relaxed crystal is itself among the listed phases, one from the Materials Project, and the Materials Project or the COD lists a sample in its space group.", "No lower state came from starting with parallel spins."]}, "run_times": {"relaxation_and_ground_state": ["The learned potential PET-OMat, first guess at the structure, which DFT may not use (29 atoms): 8 s on 4 vCPUs (Intel Xeon).", "Our DFT code, r²SCAN single point, 5 runs (29 atoms): from 17 s (4×4×4 k-mesh, light settings) to 32 s (4×4×4 k-mesh, spin-polarised, light settings) on 4 vCPUs (AMD EPYC), summing to 2.3 min.", "Our DFT code, r²SCAN single point (29 atoms, 6×6×6 k-mesh): 11 s on 16 vCPUs (AMD EPYC).", "Our DFT code, r²SCAN relaxation, 2 runs (29 atoms): 13 s (3×3×3 k-mesh, 5 steps) and 27 s (5×5×5 k-mesh, 10 steps) on 16 vCPUs (AMD EPYC).", "Our DFT code, r²SCAN single point with band energies (29 atoms, 5×5×5 k-mesh, bands at 32 k-points): 18 s on 16 vCPUs (AMD EPYC).", "Together these used 28 vCPU-minutes."]}}